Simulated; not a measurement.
{"formula": "Ba2AgS2I2", "space_group": "I4/mmm", "property": "Bader charges", "method": {"name": "r²SCAN+rVV10, with Bader's analysis of the density", "program": "our DFT code", "known_error": "In our tests on over 100 crystals, our DFT code's and VASP's mean charges of an element differed by 0.01 e in the median, and by about 0.3 e at most, in perchlorates, where our DFT code's match a calculation with all the electrons."}, "notes": ["A Bader charge is not an oxidation state: in a salt it's usually smaller, and in an alloy it also counts how the atoms share the space.", "Our own script averages the atoms' charges, and gives any maximum of the density on a bond between two like atoms of a non-metal or metalloid to those atoms.", "Electrons between the atoms, as in an electride, count as an atom's unless the density has a maximum there.", "The values leave out spin–orbit coupling."], "structure": {"cell": {"a": 4.922, "c": 18.21}, "sites": [["Ag", "2a", 0, 0, 0], ["Ba", "4e", 0, 0, 0.3859], ["S", "4c", 0, 0.5, 0], ["I", "4e", 0, 0, 0.1852]], "relaxed_in": "r²SCAN+rVV10", "starting_structure": "a calculated one, made by putting other elements into a structure from the Materials Project or the Crystallography Open Database and relaxing it with the learned potential PET-OMat"}, "values": {"mean_charges_e": {"Ag": 0.51, "Ba": 1.5, "S": -1.01, "I": -0.75}, "mean_basin_volumes_Å3": {"Ag": 17.4, "Ba": 27.4, "S": 25.8, "I": 48.5}}, "ground_state": {"method": "r²SCAN+rVV10", "program": "our DFT code", "energy_above_hull_meV_per_atom": 0, "magnetic_order": "none"}, "run_times": {"this_property": ["Our DFT code, r²SCAN+rVV10 single point with Bader charges (7 atoms, 392 k-points): 61 s on 4 vCPUs (Intel Xeon)."]}}